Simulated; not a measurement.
{"formula": "La3RhIn3Ge2", "space_group": "P-62m", "property": "Bader charges", "method": {"name": "r²SCAN, with Bader's analysis of the density", "program": "our DFT code", "known_error": "In our tests on over 100 crystals, our DFT code's and VASP's mean charges of an element differed by 0.01 e in the median, and by about 0.3 e at most, in perchlorates, where our DFT code's match a calculation with all the electrons."}, "notes": ["A Bader charge is not an oxidation state: in a salt it's usually smaller, and in an alloy it also counts how the atoms share the space.", "Our own script averages the atoms' charges, and gives any maximum of the density on a bond between two like atoms of a non-metal or metalloid to those atoms.", "Electrons between the atoms, as in an electride, count as an atom's unless the density has a maximum there."], "values": {"mean_charges_e": {"La": 1.39, "Rh": -1.21, "In": -0.07, "Ge": -1.38}, "mean_basin_volumes_Å3": {"La": 23.4, "Rh": 23.5, "In": 23.6, "Ge": 28.4}}, "structure": {"cell": {"a": 7.539, "c": 4.501}, "sites": [["La", "3f", 0.4048, 0, 0], ["Rh", "1a", 0, 0, 0], ["In", "3g", 0.7649, 0, 0.5], ["Ge", "2d", "1/3", "2/3", 0.5]], "relaxed_in": "r²SCAN", "starting_structure": "a calculated one from the Alexandria database"}, "ground_state": {"method": "r²SCAN", "program": "our DFT code", "energy_above_hull_meV_per_atom": 0, "magnetic_order": "none"}, "run_times": {"this_property": ["Our DFT code, r²SCAN single point with Bader charges (9 atoms, 539 k-points): 38 s on 4 vCPUs (AMD EPYC)."]}}